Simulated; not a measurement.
{"film": "amorphous InGaZnO₄ of low density (5.24 g/cm³)", "defect": "one H in an oxygen vacancy", "method": "Plane-wave PAW DFT in VASP 6.6.1, with the potentials In_d, Ga_d_GW, Zn, O and H, at 450 eV, in a periodic amorphous cell of about 72 metal atoms, made self-consistent at the one k-point (¼, ¼, ¼). Each run begins with a rough one in PBEsol, which in a charged cell gives a BRMIX warning, as it starts from neutral atoms. Every run is a single point at a structure that r²SCAN relaxed in our DFT code, in a cell that a learned potential had quenched. A defect's structure is a minimum from a search about one site. It needn't be the lowest there, nor its charge the stable one. The cell has one defect for about 100 O, and a uniform background cancels any charge. Its O are matched to the perfect film's by the least movement, which also names any vacant site, and a distance from the defect is from the nearest of that site and its H. r²SCAN and LAK are meta-GGAs, and HSE06 is a screened hybrid. A quadrupole coupling, as NMR sees it, is C_Q = eQV_zz/h, where V_zz is the largest principal value in size of the electric field gradient at the nucleus, with the atoms at rest and no spin. η is that tensor's asymmetry, from 0 to 1, and near 1 the sign of C_Q means little. Q is 2.85783 for ²H, −25.58 for ¹⁷O, 772 for ¹¹⁵In, 107 for ⁷¹Ga and 122 for ⁶⁷Zn, in mb (Pyykkö, Mol. Phys. 116, 1328, 2018), the last good to 8%. The cores are frozen, so their polarisation is left out. The atoms described are any H, any hydroxyl's O, the nearest metal to any H on metal and, where electrons are trapped, the nearby metal or pair of metals whose spheres gain most s electrons in r²SCAN. Beside an H, those must also match the metals that hold the electrons in our DFT code. If that leaves no O or no metal, the most changed one is added, which is that within 4 Å whose 1s level the defect moves most, up or down. In, Ga and Zn count as bonded to O within 2.65, 2.35 and 2.5 Å, and to H within 2.45, 2.2 and 2.25, and H to O within 1.3.", "film's_making": "The film is modelled by 8 cubic, periodic and stoichiometric cells of 168 atoms, with no surface and no hydrogen of their own. A learned potential cooled each from a melt, at 10 K/ps from 1,900 to 700 K, in a swollen box that it then released, which left it less dense, with wider voids. r²SCAN relaxed the cells to zero pressure, though a cube keeps a shear stress of about 1 GPa, and aged them: it put a vacancy (neutral, and +2) or a proton at each O, or a hydride beside each metal atom, relaxed, undid that and relaxed again, and kept any form that was over 0.04 eV lower with no O–O or metal–metal bond. A wider search can still find lower ones. A sputtered or ALD film isn't made so, and its structure may differ.", "known_errors": "Against PySCF's r²SCAN with all electrons in 11 small molecules, the gradients at In, Ga and Zn were on average 10 to 12% too small with the usual potentials, and 2 to 4% with semicore ones, which free the next s and p shells. With either they were about 4% too small at O, and 3% too large at H. In four cells of amorphous InGaZnO₄, semicore potentials raised In's by 10%, Ga's by 9% and Zn's by 4%. No value here is corrected for that. In five defects' cells with the usual potentials, a cutoff of 600 eV or four k-points moved an element's in r²SCAN by under 1% on average. No larger cell was tried, and no second code has repeated a film.", "lab_check": "Against seven measured couplings of Zn, Ga and O in crystalline oxides and hydroxides, r²SCAN's median miss was 20%, which misses our bar of 15%, LAK's 20% and HSE06's 18%. r²SCAN's were 20 to 26% too small at three Ga, 43% at the one Zn, and up to 17% too large at three O. With semicore potentials, which we tried afterwards, its median miss was 18%. We found none at In or H, or in a film.", "series": "Quadrupole couplings: single H atoms in oxygen vacancies in amorphous InGaZnO₄ of low density (5.24 g/cm³)", "cell": {"name": "cell 5, site 109", "atoms_with_no_defect": "In24 Ga24 Zn24 O96", "side_Å": 13.19, "film's_density_g/cm³": 5.24}, "charge": "−1", "hydrogen_is": "H on metal", "metals_about_the_vacant_site_in_the_perfect_film": "Ga2Zn", "atoms_within_4_Å_of_the_defect_or_described_below,_by_their_numbers_in_this_cell,_xyz_in_Å": "the vacant site: -0.24 -0.17 -0.17; H 167: 0.00 0.00 0.00; Ga 27: 0.47 1.46 -0.57; Ga 33: 1.26 -1.35 0.04; Zn 67: -1.89 -1.29 -1.48; O 140: 1.50 -1.32 -1.78; O 101: 2.48 -0.54 1.21; O 87: 0.46 -2.66 0.96; O 77: 0.28 1.51 -2.39; O 132: -0.47 2.93 0.02; O 116: 2.11 2.14 -0.20; Zn 54: 0.38 -0.26 -3.16; Zn 62: -0.95 2.33 1.79; O 147: -2.53 1.23 1.40; O 146: -1.39 -3.04 -1.22; O 113: -3.41 -1.00 -0.36; O 80: 0.78 1.90 2.62; O 118: -1.50 -0.72 -3.28; O 93: -2.81 1.64 -1.50; Ga 43: 2.23 0.75 2.58; Ga 26: -3.59 0.84 -0.03; In 1: -1.39 -3.79 0.73; Zn 58: -1.83 3.27 -1.38", "about_this_form": ["Its H is bonded as at charge +1, and metals nearby trap the two further electrons. Except in Ga-rich films with no In, such forms nearly always lie over their site's form at +1 in HSE06, even with the Fermi level at the conduction edge."], "nuclei": [{"nucleus": "²H of atom 167", "is": "an H on metal", "neighbours_(and_how_many_O_each_metal_has)": "Ga at 1.64 Å (3 O), Ga at 1.84 Å (3 O); nearest O at 2.67 and 2.81 Å", "C_Q_MHz": {"r²SCAN": 0.061, "LAK": 0.064, "HSE06": 0.063}, "η": {"r²SCAN": 0.38, "LAK": 0.37, "HSE06": 0.39}}, {"nucleus": "¹⁷O of atom 118", "is": "the most changed O within 4 Å", "neighbours_(and_how_many_O_each_metal_has)": "Zn at 1.93 Å (3 O), Zn at 1.94 Å (4 O), Zn at 2.01 Å (4 O), In at 2.26 Å (6 O)", "from_the_defect_Å": 3.41, "in_the_perfect_film": "Zn at 1.92 Å (4 O), Zn at 1.97 Å (4 O), Zn at 2.13 Å (4 O), In at 2.17 Å (6 O)", "moved_from_there_Å": 0.09, "in_the_perfect_film_in_r²SCAN": {"C_Q_MHz": -2.18, "η": 0.53}, "C_Q_MHz": {"r²SCAN": 1.72, "LAK": 1.64, "HSE06": 1.8}, "η": {"r²SCAN": 0.59, "LAK": 0.54, "HSE06": 0.63}}, {"nucleus": "⁷¹Ga of atom 27", "is": "the nearest metal to an H on metal", "neighbours": "O at 1.81, 1.83 and 1.85 Å; H at 1.64 Å; nearest metal Zn at 2.74 Å", "from_the_defect_Å": 1.64, "in_the_perfect_film": "O at 1.81, 1.83, 1.84 and 1.85 Å; nearest metal Zn at 2.68 Å", "moved_from_there_Å": 0.28, "in_the_perfect_film_in_r²SCAN": {"C_Q_MHz": 12.8, "η": 0.68}, "C_Q_MHz": {"r²SCAN": -9.1, "LAK": -9.0, "HSE06": -9.6}, "η": {"r²SCAN": 0.32, "LAK": 0.3, "HSE06": 0.36}}, {"nucleus": "¹¹⁵In of atom 1", "is": "a metal with a share of the trapped electrons", "neighbours": "O at 2.09, 2.14 and 2.18 Å; nearest metal In at 2.90 Å", "from_the_defect_Å": 3.9, "in_the_perfect_film": "O at 2.09, 2.09, 2.11, 2.11 and 2.31 Å; nearest metal In at 3.08 Å", "moved_from_there_Å": 2.22, "s_electrons_gained_in_r²SCAN": 0.18, "in_the_perfect_film_in_r²SCAN": {"C_Q_MHz": -188, "η": 0.55}, "C_Q_MHz": {"r²SCAN": 442, "LAK": 438, "HSE06": 464}, "η": {"r²SCAN": 0.89, "LAK": 0.93, "HSE06": 0.91}}], "other_atoms_within_4_Å": {"columns": "the atom (and its neighbours), its distance from the defect in Å, C_Q in MHz in the perfect film in r²SCAN, the same here in r²SCAN, LAK and HSE06, and η here in r²SCAN", "rows": ["Ga 33 (3 O and 1 H, was 4 O) 1.84 -12.3 38.0 38.1 39.7 0.49", "Zn 67 (3 O, was 4 O) 2.39 -20.4 54.7 55.3 55.2 0.04", "O 140 (Ga2Zn) 2.63 4.83 5.47 5.05 5.69 0.82", "O 101 (InGa2) 2.81 6.68 6.92 6.50 7.14 0.56", "O 87 (InGaZn) 2.82 4.21 5.27 -4.77 5.49 0.94", "O 77 (Ga2Zn) 2.83 4.74 4.51 4.22 4.68 0.59", "O 132 (GaZn3) 2.97 2.31 2.17 2.09 2.23 0.36", "O 116 (GaZn2) 3.01 3.44 2.75 2.61 2.74 0.65", "Zn 54 (4 O) 3.06 -15.6 14.8 15.1 15.2 0.88", "Zn 62 (4 O) 3.09 29.0 28.1 28.5 28.4 0.13", "O 147 (InGaZn) 3.11 5.43 5.11 4.63 5.36 0.62", "O 146 (In2Zn) 3.27 4.50 4.03 3.68 4.26 0.45", "O 113 (InGaZn) 3.29 5.05 4.65 4.38 4.77 0.43", "O 80 (InGaZn) 3.32 5.29 5.38 5.03 5.62 0.75", "O 93 (GaZn2) 3.41 4.73 4.61 4.26 4.80 0.34", "Ga 43 (4 O) 3.49 22.5 21.9 21.9 22.9 0.62", "Ga 26 (4 O) 3.50 -5.5 -8.7 -8.8 -9.1 0.74", "Zn 58 (4 O) 3.98 -17.3 -15.7 -15.7 -16.3 0.31"]}, "run_times": ["r²SCAN ground state, with core levels and field gradients, in VASP, 2 runs (168 atoms): 568 to 764 s each on 16 vCPUs (Intel Xeon).", "LAK ground state, with core levels and field gradients, in VASP (168 atoms): 532 s on 16 vCPUs (AMD EPYC).", "HSE06 ground state, with core levels and field gradients, in VASP (168 atoms): 4,445 s on 16 vCPUs (AMD EPYC)."]}